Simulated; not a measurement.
{"formula": "FeTe2O5Br", "space_group": "P2_1/c", "property": "relaxed structure and ground state", "method": {"name": "RPBE", "program": "dft", "in_general": "The crystal is relaxed with density functional theory in a plane-wave PAW code, using RPBE, a GGA functional, with spin. DFT starts from a learned potential's guess (PET-MAD or PET-OMat) where that lies near the starting structure, and from the starting structure too where the guess goes far. A few collinear magnetic orders are tried wherever a moment survives, and the relaxation keeps the starting symmetry unless such an order lowers it. All this is at 0 K, for perfectly ordered crystals, without zero-point energy, spin–orbit coupling, a Hubbard U or long-range dispersion forces."}, "caution": "Some of these results are doubtful; see the notes after them.", "values": {"volume_Å3_per_atom": 26.71, "density_g_per_cm3": 3.25, "formation_energy_eV_per_atom": -0.855, "band_gap_eV": 1.2, "least_direct_gap_eV": 1.2, "magnetic_order": "antiferromagnetic", "net_spin_moment_μB_per_formula_unit": 0.0, "largest_atomic_spin_moment_μB": 3.63}, "structure": {"cell": {"a": 17.313, "b": 6.682, "c": 17.834, "beta": 111.23}, "sites": [["Fe", "4e", 0.0308, 0.2153, 0.1617], ["Fe", "4e", 0.1117, 0.0271, 0.4414], ["Te", "4e", 0.0847, 0.706, 0.2008], ["Te", "4e", 0.1697, 0.5257, 0.4775], ["Te", "4e", 0.2255, 0.2385, 0.3293], ["Te", "4e", 0.3053, 0.0838, 0.5953], ["Br", "4e", 0.2933, 0.5568, 0.7604], ["Br", "4e", 0.4087, 0.6368, 0.0597], ["O", "4e", -0.008, 0.2303, 0.2464], ["O", "4e", 0.0159, 0.5164, 0.1207], ["O", "4e", 0.0799, 0.7261, 0.4331], ["O", "4e", 0.0574, 0.5515, 0.6414], ["O", "4e", 0.1055, 0.2042, -0.0222], ["O", "4e", 0.1643, 0.0457, 0.3643], ["O", "4e", 0.1483, 0.1934, 0.7261], ["O", "4e", 0.1794, 0.0123, 0.8745], ["O", "4e", 0.2054, 0.5582, 0.0426], ["O", "4e", 0.2945, 0.2945, 0.5247]], "relaxed_in": "RPBE", "starting_structure": "a measured one from the Crystallography Open Database", "before_relaxation": {"space_group": "P2_1/c", "cell": {"a": 13.396, "b": 6.597, "c": 14.29, "beta": 108.12}, "sites": [["Fe", "4e", 0.0621, 0.2052, 0.1437], ["Fe", "4e", 0.1178, 0.0015, 0.4757], ["Te", "4e", 0.1083, 0.6904, 0.2137], ["Te", "4e", 0.197, 0.5167, 0.5191], ["Te", "4e", 0.2802, 0.2119, 0.3582], ["Te", "4e", 0.3624, 0.0342, 0.6384], ["Br", "4e", 0.3824, 0.6451, 0.7782], ["Br", "4e", 0.4348, 0.7174, 0.0434], ["O", "4e", 0.0119, 0.2437, 0.2538], ["O", "4e", 0.037, 0.5127, 0.1031], ["O", "4e", 0.089, 0.7015, 0.4479], ["O", "4e", 0.0973, 0.5774, 0.6362], ["O", "4e", 0.111, 0.2134, 0.0186], ["O", "4e", 0.1872, 0.0172, 0.3778], ["O", "4e", 0.2097, 0.2294, 0.7245], ["O", "4e", 0.2108, 0.0527, 0.8921], ["O", "4e", 0.2281, 0.5882, 0.0908], ["O", "4e", 0.3348, 0.2381, 0.545]]}}, "measured": ["The calculation began from the structure of COD 4101394 (Becker et al., Journal of the American Chemical Society, 2006, doi:10.1021/ja064738d)."], "notes_on_the_results": {"notes": ["Relaxed FeTe₂O₅Br: space group P2_1/c, 72 atoms in the primitive cell, 26.71 Å³ per atom, 3.25 g/cm³", "Neighbours: Fe1 and Fe2 have 5 O at 1.86 to 2.12 Å [distorted FeO₅ square pyramid]. Te1 and Te2 have 3 O at 1.89 to 1.99 Å [TeO₃ trigonal pyramid]. Te3 has 3 O (1 at 1.90, 1 at 1.91 and 1 at 2.13 Å) and 1 Br at 2.80 Å. Te4 has 2 O at 1.85 and 1.90 Å (101° apart) and 1 Br at 2.57 Å [TeO₂Br trigonal pyramid]. Br1 and Br2 have 1 Te at 2.57 to 2.80 Å. O1, O4, O5, O6, O7 and O9 have 1 Fe at 1.86 to 2.03 Å and 1 Te at 1.89 to 1.91 Å (Fe–O–Te 126 to 157°). O2 and O3 have 1 Te at 1.96 to 1.99 Å and 2 Fe at 2.05 to 2.12 Å. O8 has 2 Te at 1.92 and 2.13 Å (130° apart). O10 has 1 Te at 1.85 Å. The shortest Fe–Fe distance is 3.24 Å.", "The strongest bonds, judged by their lengths, form chains, and the shortest contact between those is O–O at 3.73 Å.", "DFT ends in this structure from a learned potential's guess, which lay near the starting structure.", "Formation energy: −0.855 eV per atom, from ferromagnetic bcc Fe (space group Im-3m), trigonal Te (space group P3_121), solid Br₂ (space group Cmce) and O₂ molecules.", "Magnetism: antiferromagnetic, with no net moment. Spins are opposed in all of the Fe1–Fe2 pairs at 3.24 Å. The moments within atomic spheres, whose radii are about 0.4 of each atom's shortest bond and so grow with it, are Fe1 ±3.57; Fe2 ±3.62; O1 ±0.18; O4 ±0.16 and ±0.13; O5 ±0.15; O6 ±0.18; O7 ±0.09 and ±0.07; O9 ±0.09 μB.", "This is the lowest state found from 61 collinear starts. On the structure relaxed from parallel spins, rougher runs with fewer k-points give the states these energies in meV per Fe, by the share of pairs that are opposed: this order (all of Fe1–Fe2 at 3.24 Å, half at 4.82 Å, all at 4.92 Å and all of Fe2–Fe2 at 12.81 Å), −44; all of Fe1–Fe2 at 3.24 Å, half at 4.82 Å, none at 4.92 Å and all of Fe2–Fe2 at 12.81 Å, −44; all of Fe1–Fe2 at 3.24 Å, none at 4.82 Å, none at 4.92 Å and none of Fe2–Fe2 at 12.81 Å, −39; parallel, 0. With each relaxed and with the full k-points, this state lies 47 meV per Fe below parallel spins. The list leaves out further states, from −39 up.", "This order shifts atoms by up to 0.02 Å, which is averaged out in the structure above.", "Band gap (RPBE): 1.20 eV, direct. That is in the zone of the magnetic cell, which is twice as large as the crystal's primitive cell and folds its bands."], "on_the_method": {"caveats": ["Its layers, chains or molecules are all but unbound in this functional, so its volume probably depends on where the relaxation stopped."]}}, "run_times": {"this_calculation": ["The learned potential PET-OMat, first guess at the structure, which DFT may not use (72 atoms): 17 s on 4 vCPUs (AMD EPYC).", "RPBE single point, 65 runs: from 16 s (72 atoms, 12 k-points, light settings) to 3.4 min (144 atoms, 6 k-points, spin-polarised, light settings) on 16 vCPUs, summing to 80 min.", "RPBE relaxation, 9 runs (spin-polarised): from 46 s (72 atoms, 12 k-points, 2 steps) to 15 min (144 atoms, 15 k-points, 2 steps) on 16 vCPUs, summing to 56 min.", "RPBE single point with band energies, 2 runs (144 atoms, 15 k-points, spin-polarised): 8.4 min (bands at 16 k-points) and 10 min (bands at 21 k-points) on 16 vCPUs (AMD EPYC).", "Together these used 41 vCPU-hours."]}}